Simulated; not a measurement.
{"formula": "Bi2Mg4O9", "space_group": "P-3c1", "property": "elastic stiffness", "method": {"name": "r²SCAN, from the stresses under strains of about 1% with the atoms relaxed, at 0 K", "program": "dft", "known_error": "In our tests of r²SCAN on semiconductors and insulators without moments, the bulk modulus was typically 6% from the measured one (167 crystals), and the shear modulus 4%, mostly too high (57)."}, "notes": ["The constants are the independent ones, in Voigt's notation, with x along a and y in the plane of a and b.", "The first three moduli are a polycrystal's, as Hill's means of Reuss's and Voigt's bounds, and they give the sound speeds and the Debye temperature. The hydrostatic bulk modulus is a single crystal's, in the limit of zero pressure. The minimum conductivity is Cahill's estimate of what vibrations alone would carry in the same solid fully disordered, at high temperature, and isn't the crystal's.", "An elastically stable crystal can still have unstable vibrations.", "The values leave out spin–orbit coupling.", "The remaining notes are on the crystal's structure and ground state.", "The gap in r²SCAN is typically 20 to 30% too narrow, by our tests."], "values": {"bulk_modulus_GPa": 141, "shear_modulus_GPa": 76.7, "young_modulus_GPa": 195, "poisson_ratio": 0.27, "elastically_stable": true, "elastic_constants_GPa": {"C11": 255, "C12": 103, "C13": 78.2, "C33": 240, "C44": 73.6, "C14": 8.2}, "density_g_per_cm3": 6.35, "hydrostatic_bulk_modulus_GPa": 140, "bulk_modulus_bounds_GPa": [140, 141], "shear_modulus_bounds_GPa": [76.2, 77.3], "universal_anisotropy_index": 0.08, "bulk_over_shear_modulus": 1.83, "young_moduli_along_x_y_z_GPa": [201, 201, 206], "linear_compressibilities_along_x_y_z_per_TPa": [2.2, 2.2, 2.73], "longitudinal_sound_speed_km_per_s": 6.18, "transverse_sound_speed_km_per_s": 3.48, "mean_sound_speed_km_per_s": 3.87, "debye_temperature_K": 510, "minimum_lattice_thermal_conductivity_W_per_m_K": 1.4}, "structure": {"cell": {"a": 5.287, "c": 14.23}, "sites": [["Bi", "4c", 0, 0, 0.1406], ["Mg", "4d", "1/3", "2/3", 0.0166], ["Mg", "4d", "1/3", "2/3", 0.3124], ["O", "6f", 0.2966, 0, 0.25], ["O", "12g", 0.0298, 0.3704, 0.9163]], "relaxed_in": "r²SCAN", "starting_structure": "a calculated one from the Alexandria database"}, "ground_state": {"method": "r²SCAN", "program": "dft", "energy_above_hull_meV_per_atom": 0, "magnetic_order": "none"}, "run_times": {"this_property": ["r²SCAN relaxation in a fixed cell for the elastic constants, 4 runs (30 atoms, 72 k-points, 4 steps): 52 s to 2.4 min each on 4 vCPUs, summing to 5.4 min."]}}